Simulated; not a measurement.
{"formula": "RhPt3", "space_group": "P4/mmm", "property": "electric field gradients and quadrupole couplings", "method": {"name": "r²SCAN", "program": "dft", "known_error": "These runs use the DFT code's usual PAW data, as the ground state did."}, "notes": ["The gradients are for atoms at rest. Vzz is the tensor's principal value of largest size. A site's number counts its element's sites in the structure's order.", "Spin–orbit coupling is left out, which can move the gradients at and beside Pt. In our tests it moved some heavy elements' by next to nothing, and Bi's in Bi₂Se₃ by over half.", "The gradients are those of the magnetic state, whose order, uneven filling of the orbitals or slight distortion can give a site a gradient or an asymmetry that the structure's symmetry forbids. Where it makes a site's atoms differ, the largest is given.", "The remaining notes are on the crystal's structure and ground state.", "The magnetic orders were compared without spin–orbit coupling, which is strong on Rh, and can change which is lowest.", "r²SCAN can give a metal moments that are too large, or that the real one lacks, and can choose the wrong order."], "caution": "Some of these results are doubtful; see the notes after them.", "values": {"sites": {"Rh": {"Vzz_1e21_V_per_m2": -1.45, "asymmetry": 0.0}, "Pt1": {"Vzz_1e21_V_per_m2": 0.93, "asymmetry": 0.0, "Vzz_axis": "along c"}, "Pt2": {"Vzz_1e21_V_per_m2": 0.1, "asymmetry": 0.0, "Vzz_axis": "along c"}}}, "structure": {"cell": {"a": 2.759, "c": 7.88}, "sites": [["Rh", "1a", 0, 0, 0], ["Pt", "1b", 0, 0, 0.5], ["Pt", "2h", 0.5, 0.5, 0.2428]], "relaxed_in": "r²SCAN", "starting_structure": "a calculated one from the Alexandria database"}, "ground_state": {"method": "r²SCAN", "program": "dft", "energy_above_hull_meV_per_atom": 0, "magnetic_order": "ferromagnetic"}, "notes_on_the_results": {"notes": ["At Pt2, a coarser mesh of k-points changes the gradient by 25%.", "By Löwdin's projections in the DFT code, Pt1's d orbitals hold 8.96 electrons, and dxy + dx²−y² − (dxz + dyz)/2 − dz² is −0.03, with z along the axis of Vzz; Pt2's d orbitals hold 8.91 electrons, and dxy + dx²−y² − (dxz + dyz)/2 − dz² is −0.01, with z along the axis of Vzz. These counts move charge from anions to cations, so they compare only between sites with like neighbours, and to about 0.03 electron. A positive imbalance makes Vzz more positive, but uneven p orbitals, which aren't counted, often outweigh it.", "The gradient at Pt1 and Pt2 is what is left of large parts that cancel.", "At Rh, a coarser mesh of k-points may change the gradient by up to a quarter, or by 0.04 × 10²¹ V/m² where it is small.", "We haven't compared a gradient at Pt1 and Pt2 with measurement, so the known error doesn't cover it."]}, "run_times": {"this_property": ["r²SCAN single point with electric field gradients (4 atoms, 16,000 k-points, spin-polarised): 3.2 min on 16 vCPUs (Intel Xeon).", "r²SCAN single point with electric field gradients on a coarser k-mesh as a check (4 atoms, 6,174 k-points, spin-polarised): 2.3 min on 4 vCPUs (Intel Xeon).", "r²SCAN single point (4 atoms, 3,468 k-points, spin-polarised): 2.1 min on 4 vCPUs (Intel Xeon).", "Together these used 69 vCPU-minutes."]}}